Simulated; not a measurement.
{"formula": "Cu2MgSnSe4", "space_group": "I-4", "property": "point defect", "of": {"defect": "Cu on Mg's site"}, "method": {"name": "DD-RSH-CAM supercell at one k-point, with the atoms held where r²SCAN left them after a search in PBEsol, and corrected for its size", "program": "VASP 6.6.1, with our DFT code for the band gap and the permittivities, and pydefect 0.10.1 for the correction", "known_error": "This sort of defect wasn't checked systematically, but donors' levels deeper than 0.1 eV were 0.4 eV from measured ones on average, and anion vacancies' 0.2 eV."}, "notes": ["Those differ slightly, which adds to the error of any difference between the runs, and can by itself fail a check.", "Charges from +1 to −3 were calculated, in a supercell of 48 atoms whose images lie 10.8 Å apart. There, at one mean-value k-point, away from Γ, VASP relaxed 15 defect structures with PBEsol, and then, with r²SCAN, the best at each charge that the defect held. A relaxation stops, often at its first step in the second functional, once it is predicted to gain under 4 meV more in the first or 8 meV in the second, and that gain is counted. One that runs out of steps may have up to 50 meV left. The size correction (after Kumagai and Oba) uses a static permittivity of 12.0 to 12.1 by axis, from our DFT code's perturbation theory with r²SCAN. That functional gives this crystal a direct gap of only 0.27 eV, so the permittivity is a rough one, from a coarse k-mesh that avoids the points of high symmetry.", "Where Cu has a partly filled d or f shell, its levels are less sure, since its structures and spins come from semilocal functionals, and a hybrid too can misplace such a shell.", "Only the nearest neighbours are listed, so longer bonds may be left out.", "The remaining notes are on the crystal's structure and ground state.", "r²SCAN puts Cu's and Ag's filled d levels too high, so such a compound's gap is typically 0.6 to 1.1 eV too narrow, and can close."], "caution": "Some of these results are doubtful; see the notes after them.", "structure": {"cell": {"a": 5.754, "c": 11.597}, "sites": [["Cu", "2a", 0, 0, 0], ["Cu", "2c", 0, 0.5, 0.25], ["Mg", "2b", 0, 0, 0.5], ["Sn", "2d", 0, 0.5, 0.75], ["Se", "8g", 0.2267, 0.25, 0.1239]], "relaxed_in": "r²SCAN", "starting_structure": "a calculated one from the Open Quantum Materials Database"}, "values": {"host_band_gap_eV": 1.35, "stable_charges": [0, -1], "transition_levels": [{"charges": "0/-1", "above_valence_band_eV": 0.83, "below_conduction_band_eV": 0.52}]}, "ground_state": {"method": "r²SCAN", "program": "our DFT code", "energy_above_hull_meV_per_atom": 21, "magnetic_order": "none"}, "notes_on_the_results": {"notes": ["VASP then ran DD-RSH-CAM on three of the defect's structures and on the perfect cell, with the atoms held. Those are the states that were stable in r²SCAN or might become so, with any other spin that lay lowest in PBEsol but that neither of the two could hold, and the hybrid hasn't tested any other charge. The valence-band top is the perfect cell's highest level, moved by r²SCAN's step from its k-point to the true top, and the gap of 1.3 eV is DD-RSH-CAM's by our DFT code. These values leave out spin–orbit coupling, which narrows the ground state's gap by 0.03 eV. DD-RSH-CAM's share of exact exchange falls from 100% at short range to 9% at long range, which is the inverse of the crystal's electronic permittivity, and is half way between at 0.4 Å. In our tests DD-RSH-CAM gives Cu₂O its measured gap, but makes those of CuCl, CuBr and CuI 0.5 to 0.8 eV too wide.", "As the Fermi level rises through the gap, the defect's charge goes from 0 to −1. (0/−1) lies 0.83 eV above the valence-band top and 0.52 eV below the conduction-band bottom. No positive state was found to be stable in the gap (though the crossing (+1/0) lies only 0.16 eV inside the valence band).", "Counting from the valence-band top, the study from r²SCAN's energies, in HSE06's gap of 1.0 eV, has (0/−1) at 0.68 eV. That puts (0/−1) 0.29 eV below HSE06's conduction-band bottom. Not all of that study's levels are settled.", "At a charge of −1, it has 4 Se at 2.42 Å, where Mg had 4 Se at 2.57 Å. At a charge of 0, with one unpaired electron and 89% of the atoms' spin on one Cu, it has 4 Se at 2.43 Å, where Mg had 4 Se at 2.57 Å."]}, "run_times": {"this_property": ["Our DFT code, r²SCAN DFPT permittivity and Born charges with their ground state (8 atoms, 200 k-points, 10×10×10 k-mesh for the density and further k-points of its own for the field's response): 2.2 min on 16 vCPUs (AMD EPYC).", "Our DFT code, RPA@r²SCAN dielectric matrix at one q-point with its ground state (8 atoms, 4 k-points, 801 empty bands, 150 eV screening cutoff): 15 s on 16 vCPUs (AMD EPYC).", "Our DFT code, DD-RSH-CAM single point (8 atoms, 75 k-points): 65 s on 16 vCPUs (AMD EPYC).", "Our DFT code, DD-RSH-CAM's screened stand-in single point with band energies (8 atoms, 75 k-points, bands at 1 k-point): 65 s on 16 vCPUs (AMD EPYC).", "Our DFT code, r²SCAN single point (8 atoms, 4×4×4 k-mesh): 11 s on 4 vCPUs (AMD EPYC).", "Our DFT code, HSE06 single point with band energies, 2 runs (8 atoms, 75 k-points): 57 s (bands at 1 k-point) and 78 s (bands at 3 k-points) on 16 vCPUs (AMD EPYC).", "Our DFT code, HSE06 single point (8 atoms, 75 k-points): 39 s on 16 vCPUs (AMD EPYC).", "Our DFT code, r²SCAN single point with band energies (8 atoms, 5×5×5 k-mesh, bands at 4 k-points): 13 s on 4 vCPUs (AMD EPYC).", "Our DFT code, r²SCAN DFPT permittivity and Born charges with their ground state (8 atoms, 4×4×4 k-mesh): 3.1 min on 16 vCPUs (AMD EPYC).", "Our DFT code, r²SCAN DFPT Γ-point phonons with their ground state (8 atoms, 4×4×4 k-mesh): 12 min on 16 vCPUs (AMD EPYC).", "pydefect, finite-size charge corrections, 18 runs: 2 to 3 s each on 4 vCPUs (AMD EPYC), summing to 44 s.", "Its runs, timed or not, include those on the perfect crystal, and the semilocal search for the defect's structures."]}}